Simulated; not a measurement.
{"formula": "YMnAu4", "space_group": "P4/mmm", "property": "altermagnetism and spin splitting", "method": {"name": "r²SCAN", "program": "dft", "known_error": "Its classing of a given order agreed with a second analysis for all 137 antiferromagnets in our tests, so it is as sure as the calculated order and structure."}, "notes": ["The values leave out spin–orbit coupling.", "The remaining notes are on the crystal's structure and ground state.", "r²SCAN can give a metal moments that are too large, or that the real one lacks, and can choose the wrong order."], "caution": "The crystal's structure or ground state is in some doubt; see the notes after the results.", "structure": {"cell": {"a": 3.581, "c": 8.868}, "sites": [["Y", "1a", 0, 0, 0], ["Mn", "1d", 0.5, 0.5, 0.5], ["Au", "2g", 0, 0, 0.3454], ["Au", "2h", 0.5, 0.5, 0.1813]], "relaxed_in": "r²SCAN", "starting_structure": "a calculated one from the Open Quantum Materials Database"}, "values": {"is_altermagnet": false, "largest_spin_moment_within_a_sphere_μB": 4.27}, "ground_state": {"method": "r²SCAN", "program": "dft", "energy_above_hull_meV_per_atom": 55, "magnetic_order": "antiferromagnetic"}, "notes_on_the_results": {"notes": ["In the calculated order, spins are parallel out to 8.01 Å, and opposed in half of the Mn–Mn pairs at 8.87 Å and in half at 9.56 Å. The real crystal's pattern can be another.", "It isn't an altermagnet, since a translation takes one spin's atoms to the other's, which makes the two spins' bands the same at every k-point. None of the orders that were searched is one.", "The remaining notes are on the crystal's structure and ground state.", "In its magnetic order, a distortion shifts atoms by up to 0.01 Å, which is averaged out in the structure that is given."]}}